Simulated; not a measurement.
{"material": "Al0.83Sc0.17N with In on 4.17% of the cation sites, stress-free", "series": ["Wurtzites with 2 In on cation sites, in a cell of 48 formula units, stress-free: the host changes", "Al0.83Sc0.17N with 2 X on cation sites, in a cell of 48 formula units, stress-free: the element X changes", "Al0.83Sc0.17N with n In on cation sites, in a cell of 48 formula units, stress-free: the number n changes"], "method": "Plane-wave PAW DFT in our DFT code, with static nuclei, in a neutral periodic cell of 48 formula units, Al38Sc8In2N48. Structures were searched with the learned potential PET-MAD, which also proposed the steps, and relaxed on r²SCAN+rVV10's forces at the k-point (¼, ¼, ¼). Values in r²SCAN, PBEsol and LDA are each relaxed again in that functional, on its own lattice, and HSE06's are single points on the r²SCAN+rVV10 structures. Energies, gaps and charges are taken on four k-points that include Γ, after a search for lower electronic states, which also tries spin in the main method, and in the others if the gap is narrow. A gap is between the last filled and the first empty level there, a defect's included. The smooth cutoff is centred at 570 eV, or 510 eV in HSE06. The cell's size and c/a are free, and it keeps its hexagonal shape. The cations are in one fixed quasi-random arrangement. Coordinations are Hoppe's effective ones, with their weighted bond lengths. The dopants' and vacancies' sites aren't searched again in the reversed state, so it can differ in energy. Uniform reversal is a climbing elastic band on which the columns of atoms along c are held in step. The atoms are otherwise free. A barrier is its top over the starting state. That top wasn't tested for a second unstable direction, so a lower way may lie beside it. The polarisation is half the charge that a reversal moves along c, by Berry phases. Those phases, and the images' and the reversed state's energies, are at (¼, ¼, ¼). The steepest slope is the field along c at which the band's own path would run downhill throughout. Nothing is relaxed in a field, so it only estimates the intrinsic coercive field. Real films switch by nuclei and moving walls, at lower fields. The free path holds no atoms, and its barrier depends on the cell's size. It was searched with PET-MAD, on which its way between the saddles rests. The other methods have only the saddle that is highest in the main one.", "known_errors": ["The checks against measurements give mean differences, for r²SCAN+rVV10 unless another method is named. Our marks were set beforehand. A value's is in brackets, and changes between compositions or stresses have to be within 50% of their size, with 80% going the right way.", "The polarisation, against the remanent one of AlScN, AlBN, AlYN, AlGdN, GaScN and ZnMgO films: 7% off on 15 values (mark 10%); the changes are 37% off; 6 of 6 go the right way. This met our marks.", "The steepest slope of a uniform reversal's energy against its polarisation, in stress-free cells, against alloy films' coercive fields: 4.0 times as large on 9 values (mark 50%). This missed our marks. In clamped AlScN it's 6 times. Films switch by nuclei and moving walls.", "That slope's relative changes, against those of coercive fields: the changes are 39% off; 12 of 14 go the right way. This met our marks.", "Barriers have no measured values. Other dopants weren't checked, nor the effects of vacancies.", "VASP's r²SCAN+rVV10 differs by 1% on 6 barriers (of 228 meV per formula unit on average).", "In undoped crystals, on 24 barriers (of 409 meV per formula unit on average), the differences from the RPA are 3% for r²SCAN+rVV10, 4% for r²SCAN, 8% for PBEsol, 4% for LDA and 2% for HSE06.", "The free path is searched twice, the second time harder, and the lower sound one is kept. ", "Our DFT code warns that the Berry phases' mesh is coarse, but 2×2×4 k-points changed 7 polarisations by 0.2% at most.", "Another quasi-random arrangement of the dopants changed 12 uniform barriers by 4% on average, and 19 meV per formula unit at most."], "starting_state": {"r²SCAN+rVV10": {"a_A": 3.193, "c_A": 5.044, "c_over_a": 1.58, "mean_u": 0.3856, "least_and_most_buckling_of_a_column_A": [0.37, 0.65], "volume_per_cation_site_A3": 22.27, "by_element": {"Al": {"coordination": 4.0, "bond_A": 1.901, "bader_charge_e": 2.5}, "In": {"coordination": 4.0, "bond_A": 2.112, "bader_charge_e": 1.53}, "Sc": {"coordination": 4.0, "bond_A": 2.066, "bader_charge_e": 1.89}, "N": {"coordination": 3.8, "bond_A": 1.923, "bader_charge_e": -2.35}}}, "gap_eV": {"r²SCAN+rVV10": 4.12, "HSE06": 4.88}}, "uniform_reversal": {"by the layered hexagonal structure": {"motion": "Each buckled layer flattens, and buckles the other way.", "barrier_meV_per_formula_unit": {"r²SCAN+rVV10": 177.5, "r²SCAN": 187.3, "PBEsol": 141.9, "LDA": 138.1, "HSE06": 175.3}, "polarisation_uC_per_cm2": {"r²SCAN+rVV10": 123.7, "r²SCAN": 123.6, "PBEsol": 122.7, "LDA": 124.5}, "steepest_slope_as_a_field_there_and_back_MV_per_cm": {"r²SCAN+rVV10": [23.4, 23.4], "r²SCAN": [24.6, 24.5], "PBEsol": [19.5, 19.5], "LDA": [19.5, 19.5]}, "reversed_state's_energy_meV_per_formula_unit": {"r²SCAN+rVV10": 0.8, "r²SCAN": 0.8, "PBEsol": 0.7, "LDA": 0.7}, "r²SCAN+rVV10": {"anions'_mean_travel_against_the_cations_A": 1.154, "effective_charge_of_an_anion_over_that_travel_e": -2.98, "images": {"charge_switched_uC_per_cm2": [0.0, 7.7, 19.9, 38.3, 64.6, 99.5, 125.0, 148.5, 183.4, 209.6, 227.8, 239.7, 247.3], "energy_meV_per_formula_unit": [0.0, 11.8, 49.4, 105.8, 158.2, 177.2, 175.6, 177.3, 157.8, 105.1, 49.0, 12.6, 0.8], "largest_force_left_eV_per_A": 0.05}}, "top": {"r²SCAN+rVV10": {"a_A": 3.363, "c_A": 4.315, "c_over_a": 1.283, "mean_u": 0.521, "least_and_most_buckling_of_a_column_A": [-0.1, -0.06], "volume_per_cation_site_A3": 21.13, "by_element": {"Al": {"coordination": 4.4, "bond_A": 1.952, "bader_charge_e": 2.51}, "In": {"coordination": 4.8, "bond_A": 2.126, "bader_charge_e": 1.65}, "Sc": {"coordination": 4.8, "bond_A": 2.093, "bader_charge_e": 1.88}, "N": {"coordination": 4.3, "bond_A": 1.976, "bader_charge_e": -2.37}}}, "gap_eV": {"r²SCAN+rVV10": 2.66, "HSE06": 3.55}}}}, "lowest_free_path_found": {"search": "PET-MAD relaxed 10 paths, towards 1 reversed state. The one that was kept, by its r²SCAN+rVV10 top, began as the route by the layered hexagonal structure, taken by single columns. It has 21 high summits in PET-MAD, of which r²SCAN+rVV10 refined 2.", "barrier_meV_per_formula_unit": {"r²SCAN+rVV10": 78.7, "r²SCAN": 76.0, "PBEsol": 75.6, "LDA": 78.4, "HSE06": 75.4}, "r²SCAN+rVV10": {"barrier_eV_per_cell": 3.78, "barrier_over_the_lowest_uniform_one": 0.44, "columns_at_the_top": {"under a fifth of the way": 15, "on their way": 1, "over four fifths of the way": 8}}, "top": {"r²SCAN+rVV10": {"a_A": 3.214, "c_A": 5.05, "c_over_a": 1.572, "mean_u": 0.4615, "least_and_most_buckling_of_a_column_A": [-0.66, 0.64], "volume_per_cation_site_A3": 22.58, "by_element": {"Al": {"coordination": 3.9, "bond_A": 1.897, "bader_charge_e": 2.5}, "In": {"coordination": 3.9, "bond_A": 2.109, "bader_charge_e": 1.56}, "Sc": {"coordination": 3.9, "bond_A": 2.07, "bader_charge_e": 1.89}, "N": {"coordination": 3.8, "bond_A": 1.918, "bader_charge_e": -2.36}}}, "gap_eV": {"r²SCAN+rVV10": 3.6, "HSE06": 4.39}}}, "changes": {"from": "AlN with Sc on 16.7% of the cation sites, stress-free", "the barrier to uniform reversal by the layered hexagonal structure, in meV per formula unit": {"r²SCAN+rVV10": 28.1, "r²SCAN": 28.6, "PBEsol": 25.9, "LDA": 26.4, "HSE06": 28.4, "methods_agree_on_the_sign": "yes"}, "the barrier on the lowest free path found, in meV per formula unit": {"r²SCAN+rVV10": 1.9, "r²SCAN": 2.0, "PBEsol": 1.8, "LDA": 2.0, "HSE06": 1.7, "methods_agree_on_the_sign": "too close to tell"}, "the polarisation that reverses by the layered hexagonal structure, in μC/cm²": {"r²SCAN+rVV10": 0.3, "r²SCAN": 0.1, "PBEsol": 0.4, "LDA": 0.7, "methods_agree_on_the_sign": "too close to tell"}}, "r²SCAN+rVV10_structure_at_the_top_by_the_layered_hexagonal_structure": {"cell_A": [[10.088, 0.0, 0.0], [0.0, 11.648, 0.0], [0.0, 0.0, 8.63]], "fractional_positions": {"Al": "0.0018 0.0009 0.9649; 0.1642 0.2461 0.9652; 0.0010 0.1632 0.2153; 0.1681 0.4065 0.2103; 0.9976 0.0011 0.4668; 0.1623 0.2473 0.4665; 0.0006 0.1627 0.7163; 0.1635 0.4094 0.7204; 0.0053 0.4997 0.9624; 0.1647 0.7567 0.9609; 0.1654 0.9256 0.2119; 0.0021 0.4984 0.4686; 0.1635 0.7567 0.4701; 0.0012 0.6694 0.7150; 0.1617 0.9216 0.7193; 0.3301 0.0014 0.9629; 0.5007 0.2458 0.9693; 0.3318 0.1684 0.2113; 0.4980 0.4082 0.2111; 0.5022 0.2465 0.4630; 0.3318 0.1670 0.7208; 0.3301 0.4937 0.9649; 0.5002 0.7541 0.9617; 0.4974 0.9233 0.2154; 0.5027 0.7553 0.4704; 0.5022 0.9210 0.7164; 0.8341 0.2456 0.9656; 0.6664 0.1645 0.2205; 0.6704 0.9987 0.4642; 0.8340 0.2430 0.4655; 0.6665 0.1602 0.7113; 0.6637 0.5039 0.9721; 0.8363 0.7525 0.9562; 0.8378 0.9228 0.2187; 0.6653 0.5007 0.4604; 0.8344 0.7549 0.4765; 0.6692 0.6742 0.7150; 0.8367 0.9197 0.7136", "In": "0.0011 0.6693 0.2169; 0.8337 0.4158 0.7172", "Sc": "0.3318 0.0028 0.4705; 0.5038 0.4098 0.7232; 0.3332 0.6680 0.2155; 0.3299 0.4916 0.4664; 0.3319 0.6692 0.7189; 0.6687 0.9996 0.9698; 0.8341 0.4104 0.2165; 0.6663 0.6737 0.2194", "N": "0.0013 0.0025 0.2259; 0.1651 0.2445 0.2236; 0.0005 0.1642 0.4770; 0.1527 0.4061 0.4803; 0.9992 0.0017 0.7281; 0.1635 0.2451 0.7300; 0.9992 0.1653 0.9767; 0.1649 0.4108 0.9737; 0.0142 0.4913 0.2267; 0.1712 0.7686 0.2265; 0.0010 0.6659 0.4875; 0.1540 0.9167 0.4801; 0.0152 0.5066 0.7281; 0.1565 0.7608 0.7284; 0.9999 0.6672 0.9626; 0.1657 0.9213 0.9736; 0.3318 0.0054 0.2207; 0.4992 0.2442 0.2244; 0.3320 0.1802 0.4794; 0.5131 0.4080 0.4720; 0.3315 0.0008 0.7308; 0.5023 0.2325 0.7301; 0.3319 0.1673 0.9747; 0.4990 0.4125 0.9803; 0.3314 0.4838 0.2197; 0.4982 0.7657 0.2290; 0.3324 0.6757 0.4763; 0.5105 0.9164 0.4788; 0.3235 0.4904 0.7315; 0.5104 0.7598 0.7266; 0.3327 0.6655 0.9728; 0.4881 0.9153 0.9758; 0.6673 0.0001 0.2306; 0.8347 0.2344 0.2297; 0.6662 0.1640 0.4727; 0.8319 0.4160 0.4701; 0.6696 0.9986 0.7217; 0.8325 0.2328 0.7247; 0.6679 0.1756 0.9815; 0.8357 0.4154 0.9771; 0.6535 0.4961 0.2199; 0.8321 0.7667 0.2369; 0.6669 0.6667 0.4821; 0.8352 0.9209 0.4791; 0.6620 0.5163 0.7359; 0.8351 0.7545 0.7189; 0.6691 0.6735 0.9708; 0.8469 0.9122 0.9760"}}, "run_times": ["one route's r²SCAN+rVV10 relaxations and elastic bands in our DFT code, with starts and steps from PET-MAD (96 atoms): 826 s on 8 vCPUs (AMD EPYC).", "a search for paths with PET-MAD, and its r²SCAN+rVV10 saddles in our DFT code, 2 runs (96 atoms): 2,744 to 5,680 s each on 16 vCPUs (AMD EPYC).", "r²SCAN+rVV10 single points in our DFT code, with a search for lower electronic states and Bader charges (96 atoms): 303 s on 16 vCPUs (AMD EPYC).", "the phases, bands and saddle relaxed again in r²SCAN, in our DFT code, with steps from PET-MAD (96 atoms): 281 s on 8 vCPUs (AMD EPYC).", "r²SCAN single points in our DFT code, with a search for lower electronic states (96 atoms): 191 s on 16 vCPUs (Intel Xeon).", "the phases, bands and saddle relaxed again in PBEsol, in our DFT code, with steps from PET-MAD (96 atoms): 400 s on 8 vCPUs (AMD EPYC).", "PBEsol single points in our DFT code, with a search for lower electronic states (96 atoms): 36 s on 16 vCPUs (AMD EPYC).", "the phases, bands and saddle relaxed again in LDA, in our DFT code, with steps from PET-MAD (96 atoms): 334 s on 8 vCPUs (AMD EPYC).", "LDA single points in our DFT code, with a search for lower electronic states (96 atoms): 28 s on 16 vCPUs (AMD EPYC).", "HSE06 single points in our DFT code, with a search for lower electronic states (96 atoms): 33 s on one H200.", "r²SCAN+rVV10 single points in our DFT code, with a search for lower electronic states and Berry phases (96 atoms): 255 s on 16 vCPUs (Intel Xeon).", "r²SCAN single points in our DFT code, with a search for lower electronic states and Berry phases (96 atoms): 176 s on 16 vCPUs (AMD EPYC).", "PBEsol single points in our DFT code, with a search for lower electronic states and Berry phases (96 atoms): 74 s on 16 vCPUs (AMD EPYC).", "LDA single points in our DFT code, with a search for lower electronic states and Berry phases (96 atoms): 38 s on 16 vCPUs (AMD EPYC)."]}